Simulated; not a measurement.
{"material": "amorphous HfAl₂O₅", "defect": "Cu in place of Al", "method": "These results are calculated by density functional theory, in the hybrid HSE06 unless a key names another functional. The film is modelled by 6 periodic cells, with no surface, which were chosen from 8 for a low energy and a wide gap. First the learned potential PET-MAD-S 1.6 quenched them from the melt at about 70 K/ps, with springs to keep hot anions from pairing. r²SCAN then aged each by keeping whichever of over 100 local disturbances lowered it, and r²SCAN+rVV10 relaxed it to zero stress. Plain r²SCAN then relaxed its atoms once more. Each site is a random Al atom of a cell. The film only relaxes about the defect, and isn't melted or annealed with it, so an impurity that was there during growth may be bonded otherwise. Our plane-wave PAW DFT code relaxed each charge at fixed volume and spin, first in r²SCAN (500 eV) from distorted starts and from the neighbouring charges' structures, and then in HSE06 (450 eV) from the best of those, at the k-point (¼, ¼, ¼), with Γ too for the band edges. Spin–orbit coupling and zero-point motion are left out. Charged cells have Kumagai and Oba's correction, and vertical levels that of Gake et al., both in our own code, with the film's dielectric constants from perturbation theory in r²SCAN, at Γ in one to three of its cells.", "known_error": "In our tests, mostly on vacancies, H and main-group guests in oxides and nitrides, a site's thermodynamic level in HSE06 moved by 0.05 eV in VASP at the same structures (root mean square), by 0.2 in a cell four times as large, and by 0.2 with 60% more starts, which moved a mean of six sites by 0.1. Most hardly moved, and a few by 1 eV or more. Those starts moved HSE06's vertical levels by 0.4 eV, and formation energies in both HSE06 and r²SCAN by 0.2, apart from two sites in Si₃N₄. Where we compared them, HSE06's gaps of such cells lay from about 1.5 eV under measured ones (SiO₂ and AlN) to about 1 over (Nb₂O₅), so whether a level near an edge is in a real film's gap isn't settled.", "check_against_measurements": "In HSE06, eleven vertical levels in amorphous oxides were 0.9 eV from measured absorption, photoemission and detrapping energies (root mean square), which misses our bar of 0.6, though an absorption also has the attraction that these leave out. The error in a change was 1.2 eV, against 2.1 for predicting none. HSE06's thermodynamic levels in two silicate glasses failed against redox potentials in melts: under 80% of pairs were in order, and changes were worse than predicting none. A melt compensates each charge and these cells don't, and the errors follow the defect's charge, by about 1 eV for each unit.", "definitions": "A level is the Fermi level at which two relaxed charges are equal in energy, whatever barrier lies between them. A vertical level keeps the atoms of its first charge, and has no attraction between electron and hole. Each method's edges are its own highest filled and lowest empty levels of the same cell with nothing added. They can be tail states, and they and the film's own traps can lie on the miscoordinated atoms that a fast quench leaves. U is the level at which a charge gains an electron less that at which it loses one. It is given only at sites where every carrier is on or beside the defect, and the spin on the Cu changes in both steps with no bond between anions made or broken, so its mean needn't be the difference of the mean levels. A carrier counts as spread if under about half of it lies in a sphere of 15 atoms' volume. So small a cell can't hold a shallow, hydrogen-like state. A state with no unpaired electron is spin-restricted. Each method has its own state of each charge, which is the lowest that it found, except that one with a spread carrier has to be 0.7 eV lower to count, and one with a carrier trapped elsewhere 0.5 eV. Charges that weren't tried can be lower, as the film itself can trap further carriers. A bond is any contact within 0.45 Å of the covalent radii's sum that no third atom bridges at over 80°. Formation energies have the Fermi level at the method's own valence edge, and exchange atoms with fcc Cu and fcc Al. They leave out what the glass itself gained, where undoing the defect shows a gain. If the Cu held all the change, its formal valence would be the charge plus 3. An atom's spin or share is that in its Voronoi cell.", "charges_tried": ["+1", "0", "−1", "−2"], "site": "5 of 6", "place_angstrom": [2.62, 1.19, 8.22], "bonds_of_the_Al_that_was_there_in_r2scan": "O at 1.74, O at 1.74, O at 1.75, O at 1.82 Å", "the_host_cells_atoms_by_number_of_bonds_in_r2scan": {"Al": {"4": 15, "5": 12, "6": 1}, "Hf": {"5": 1, "6": 10, "7": 3}, "O": {"2": 6, "3": 56, "4": 8}}, "structure_before_relaxing_made_from_the_r2scan_host": {"lattice_angstrom": [[10.618, 0.159, -0.004], [0.159, 11.308, 0.23], [-0.005, 0.229, 10.898]], "positions_angstrom": {"Al1": [0.99, 9.96, 5.15], "Al2": [2.52, 11.26, 3.13], "Al3": [4.6, 9.72, 4.42], "Al4": [9.24, 10.96, 9.61], "Al5": [4.25, 2.27, 3.97], "Al6": [3.45, 5.4, 7.94], "Al7": [0.37, 10.29, 1.71], "Al8": [7.95, 9.86, 1.03], "Al9": [1.33, 5.86, 6.26], "Al10": [2.02, 4.98, 10.68], "Al11": [8.77, 0.58, 6.3], "Al12": [4.76, 6.37, 10.6], "Al13": [8.96, 1.45, 0.62], "Al14": [5.3, 5.09, 2.77], "Al15": [1.32, 0.73, 10.4], "Al16": [6.18, 1.04, 2.01], "Al17": [0.28, 8.64, 10.12], "Al18": [4.34, 3.21, 1.13], "Al19": [1.11, 1.17, 5.49], "Al20": [1.08, 3.37, 8.15], "Al21": [9.32, 8.65, 3.55], "Al22": [3.36, 9.65, 9.55], "Al23": [10.14, 5.83, 8.77], "Al24": [3.46, 7.29, 4.1], "Al25": [6.49, 0.38, 4.96], "Al26": [2.28, 7.64, 0.85], "Al27": [2.99, 8.5, 6.92], "Hf28": [7.99, 7.47, 10.2], "Hf29": [9.93, 8.75, 7.07], "Hf30": [6.82, 5.94, 7.63], "Hf31": [9.13, 1.92, 3.62], "Hf32": [6.51, 9.34, 7.4], "Hf33": [1.32, 2.82, 2.35], "Hf34": [6.52, 7.05, 4.59], "Hf35": [5.72, 0.67, 9.84], "Hf36": [5.57, 2.73, 7.17], "Hf37": [8.48, 2.88, 8.6], "Hf38": [5.12, 9.12, 1.51], "Hf39": [1.18, 5.87, 3.1], "Hf40": [9.1, 4.32, 5.71], "Hf41": [8.8, 5.41, 2.33], "O42": [9.84, 7.03, 2.91], "O43": [-0.4, 8.75, 5.03], "O44": [10.76, 5.18, 5.09], "O45": [4.16, 9.29, 8.01], "O46": [4.97, 4.94, 0.99], "O47": [6.89, 5.74, 3.03], "O48": [3.45, 5.52, 9.72], "O49": [10.42, 11.64, 10.9], "O50": [6.49, 10.65, 1.79], "O51": [8.18, 5.79, 0.59], "O52": [8.33, 10.14, 6.82], "O53": [2.52, 7.51, 2.63], "O54": [5.89, 7.5, 6.52], "O55": [1.64, 2.17, 9.41], "O56": [6.76, 1.24, 6.45], "O57": [10.59, 6.75, 7.27], "O58": [5.05, 4.78, 7.62], "O59": [10.23, 1.65, 1.87], "O60": [4.64, 5.96, 4.13], "O61": [2.31, 4.28, 3.22], "O62": [3.49, 8.68, 5.24], "O63": [6.07, 6.77, 9.51], "O64": [2.81, 6.82, 7.22], "O65": [4.97, 3.37, 2.82], "O66": [10.62, 11.42, 5.97], "O67": [7.7, 8.43, 4.06], "O68": [5.77, 10.23, 5.6], "O69": [8.99, 0.97, 8.14], "O70": [7.84, 5.96, 5.76], "O71": [7.95, 7.96, 8.06], "O72": [8.13, 0.37, 4.42], "O73": [9.1, 2.97, 10.39], "O74": [4.14, 7.57, 0.55], "O75": [10.39, 9.83, 8.73], "O76": [0.83, 8.78, 0.91], "O77": [2.26, -0.05, 4.84], "O78": [2.14, 8.4, 9.92], "O79": [8.38, 5.52, 8.87], "O80": [8.55, 3.84, 3.77], "O81": [9.14, 2.3, 5.74], "O82": [1.06, 10.2, 3.36], "O83": [5.16, 8.28, 3.45], "O84": [6.88, 8.38, 0.8], "O85": [0.81, 4.68, 9.48], "O86": [9.29, 9.92, 2.24], "O87": [1.63, 1.9, 6.98], "O88": [1.64, 6.0, 0.91], "O89": [4.33, 1.43, 8.38], "O90": [7.76, 1.75, 1.97], "O91": [5.18, 1.71, 0.68], "O92": [10.57, 4.48, 2.12], "O93": [4.48, 10.43, 10.74], "O94": [1.75, 0.12, 1.15], "O95": [4.0, 10.35, 2.89], "O96": [7.82, 0.41, 10.65], "O97": [10.08, 7.26, 9.83], "O98": [0.55, 2.11, 4.11], "O99": [2.31, 11.07, 9.36], "O100": [10.04, 3.94, 7.63], "O101": [2.12, 4.47, 7.22], "O102": [8.93, 9.39, 10.57], "O103": [7.35, 3.9, 7.08], "O104": [2.63, 3.32, 0.68], "O105": [5.53, 1.03, 3.66], "O106": [4.38, 2.61, 5.63], "O107": [2.01, 6.57, 4.81], "O108": [2.95, 1.66, 2.95], "O109": [6.58, 10.49, 9.0], "O110": [6.56, 2.34, 9.05], "O111": [1.36, 9.09, 6.71], "Cu112": [2.62, 1.19, 8.22]}}, "gap_in_hse06_ev": 5.74, "gap_in_r2scan_ev": 4.64, "levels": [{"charges": "+1/0", "above_valence_edge_in_hse06_ev": 0.94, "below_conduction_edge_in_hse06_ev": 4.8, "above_valence_edge_in_r2scan_ev": 0.2, "notes_on_hse06": ["Here a carrier lies mainly on the film's atoms beyond the defect's first neighbours at charge +1, in a trap that the film has anyway or that the defect made."]}, {"charges": "0/−1", "above_valence_edge_in_hse06_ev": 1.04, "below_conduction_edge_in_hse06_ev": 4.7, "above_valence_edge_in_r2scan_ev": 0.75}, {"charges": "−1/−2", "above_valence_edge_in_hse06_ev": 3.68, "below_conduction_edge_in_hse06_ev": 2.06, "above_valence_edge_in_r2scan_ev": 2.75}], "vertical_levels": [{"from_charge": "0", "to_charge": "−1", "above_valence_edge_in_hse06_ev": 2.37, "below_conduction_edge_in_hse06_ev": 3.37}, {"from_charge": "−1", "to_charge": "0", "above_valence_edge_in_hse06_ev": -0.01, "below_conduction_edge_in_hse06_ev": 5.75, "notes_on_hse06": ["Here it lies within the valence band."]}, {"from_charge": "−1", "to_charge": "−2", "above_valence_edge_in_hse06_ev": 4.8, "below_conduction_edge_in_hse06_ev": 0.94}, {"from_charge": "−2", "to_charge": "−1", "above_valence_edge_in_hse06_ev": 2.37, "below_conduction_edge_in_hse06_ev": 3.37}], "u_by_charge_in_hse06_ev": {"−1": 2.64}, "states_in_hse06": [{"charge": "+1", "unpaired_electrons": 3, "carriers": "some trapped elsewhere in the film", "lowest_of_the_charges_tried_at_fermi_levels": "below 0.94 eV", "formation_energy_in_r2scan_ev": 6.99, "correction_included_in_hse06_ev": 0.16, "bonds_of_the_added_Cu": "O at 1.82, O at 1.83, O at 1.86, O at 2.00 Å", "atoms_with_most_spin": [{"atom": "Cu112", "spin": 0.97}, {"atom": "O76", "spin": 0.61, "from_the_added_atom_angstrom": 5.4, "bonds": "Al at 1.88, Al at 1.91, Al at 2.08 Å"}, {"atom": "O55", "spin": 0.43, "from_the_added_atom_angstrom": 2.0, "bonds": "Al at 1.79, Al at 1.82, Cu at 2.00 Å"}, {"atom": "O78", "spin": 0.38, "from_the_added_atom_angstrom": 4.5, "bonds": "Al at 1.84, Al at 1.92, Al at 1.92 Å"}], "other_minima": [{"uncorrected_energy_over_this_in_hse06_ev": 0.01, "unpaired_electrons": 1}, {"uncorrected_energy_over_this_in_hse06_ev": 0.16, "unpaired_electrons": 1}, {"uncorrected_energy_over_this_in_hse06_ev": 0.26, "unpaired_electrons": 1}, {"uncorrected_energy_over_this_in_hse06_ev": 0.38, "unpaired_electrons": 3}, {"uncorrected_energy_over_this_in_hse06_ev": 1.24, "unpaired_electrons": 3, "carriers": "on or beside the defect"}], "unpaired_electrons_tried_in_either_method": [1, 3], "starts": {"HSE06": 6, "r²SCAN": 18}, "largest_force_ev_per_angstrom": 0.034, "relaxed_positions_of_atoms_that_moved_over_0.15_angstrom": {"Al3": [4.28, 9.85, 4.54], "Al7": [0.25, 10.68, 1.74], "Al13": [8.73, 1.52, 0.61], "Al17": [0.14, 8.71, 10.15], "Al19": [0.4, 1.52, 5.64], "Hf31": [9.0, 1.93, 3.54], "O49": [10.56, 11.56, 10.77], "O59": [9.98, 1.26, 1.84], "O62": [3.63, 8.45, 5.36], "O64": [2.71, 6.82, 7.37], "O77": [2.61, -0.47, 4.71], "O78": [2.05, 8.6, 10.13], "O81": [9.3, 2.27, 5.73], "O82": [1.03, 10.39, 3.31], "O87": [1.41, 2.02, 6.92], "O90": [7.6, 1.92, 1.94], "O92": [10.52, 4.32, 2.13], "O94": [1.73, 0.45, 1.14], "O98": [0.44, 1.97, 3.96], "O107": [2.11, 6.4, 4.85], "Cu112": [2.67, 1.2, 7.93]}}, {"charge": "0", "unpaired_electrons": 2, "carriers": "on or beside the defect", "lowest_of_the_charges_tried_at_fermi_levels": "above 0.94 eV and below 1.04 eV", "formation_energy_in_r2scan_ev": 7.2, "bonds_of_the_added_Cu": "O at 1.81, O at 1.83, O at 1.86, O at 1.97 Å", "atoms_with_most_spin": [{"atom": "Cu112", "spin": 0.97}, {"atom": "O55", "spin": 0.41, "from_the_added_atom_angstrom": 2.0, "bonds": "Al at 1.80, Al at 1.85, Cu at 1.97 Å"}, {"atom": "O99", "spin": 0.21, "from_the_added_atom_angstrom": 1.9, "bonds": "Al at 1.76, Al at 1.78, Cu at 1.86 Å"}, {"atom": "O87", "spin": 0.19, "from_the_added_atom_angstrom": 1.8, "bonds": "Al at 1.74, Cu at 1.81, Al at 1.86 Å"}], "other_minima": [{"uncorrected_energy_over_this_in_hse06_ev": 0.44, "unpaired_electrons": 0}], "unpaired_electrons_tried_in_either_method": [0, 2], "starts": {"HSE06": 2, "r²SCAN": 18}, "largest_force_ev_per_angstrom": 0.033, "relaxed_positions_of_atoms_that_moved_over_0.15_angstrom": {"O87": [1.43, 1.98, 6.95], "Cu112": [2.65, 1.18, 8.03]}}, {"charge": "−1", "unpaired_electrons": 1, "carriers": "on or beside the defect", "lowest_of_the_charges_tried_at_fermi_levels": "above 1.04 eV and below 3.68 eV", "formation_energy_in_r2scan_ev": 7.95, "correction_included_in_hse06_ev": 0.07, "bonds_of_the_added_Cu": "O at 1.84, O at 1.85, O at 1.90 Å", "atoms_with_most_spin": [{"atom": "Cu112", "spin": 0.76}], "other_minima": [{"uncorrected_energy_over_this_in_hse06_ev": 0.12, "unpaired_electrons": 1}], "unpaired_electrons_tried_in_either_method": [1], "starts": {"HSE06": 2, "r²SCAN": 14}, "largest_force_ev_per_angstrom": 0.018, "relaxed_positions_of_atoms_that_moved_over_0.15_angstrom": {"Al3": [4.27, 9.86, 4.53], "Al19": [0.41, 1.55, 5.69], "O55": [1.38, 2.31, 9.55], "O62": [3.62, 8.47, 5.34], "O77": [2.62, -0.44, 4.69], "O81": [9.29, 2.28, 5.77], "O82": [1.0, 10.39, 3.34], "O87": [1.37, 2.01, 6.99], "O89": [4.48, 1.35, 8.34], "Cu112": [2.72, 1.09, 7.82]}}, {"charge": "−2", "unpaired_electrons": 0, "carriers": "on or beside the defect", "lowest_of_the_charges_tried_at_fermi_levels": "above 3.68 eV", "formation_energy_in_r2scan_ev": 10.7, "correction_included_in_hse06_ev": 0.47, "bonds_of_the_added_Cu": "O at 1.86, O at 1.87, O at 2.20 Å", "unpaired_electrons_tried_in_either_method": [0, 2], "starts": {"HSE06": 1, "r²SCAN": 15}, "largest_force_ev_per_angstrom": 0.016, "relaxed_positions_of_atoms_that_moved_over_0.15_angstrom": {"Al3": [4.27, 9.85, 4.52], "Al19": [0.41, 1.55, 5.7], "Hf33": [1.31, 2.66, 2.23], "O55": [1.18, 2.36, 9.64], "O61": [2.28, 4.13, 3.19], "O62": [3.61, 8.46, 5.35], "O73": [8.97, 3.04, 10.46], "O77": [2.61, -0.47, 4.68], "O82": [0.99, 10.38, 3.33], "O85": [0.84, 4.85, 9.45], "O87": [1.29, 2.06, 7.01], "O89": [4.57, 1.29, 8.31], "O94": [1.69, 0.35, 1.15], "O98": [0.47, 2.01, 4.02], "O106": [4.5, 2.7, 5.58], "O107": [2.11, 6.4, 4.84], "Cu112": [2.8, 1.23, 7.73]}}]}